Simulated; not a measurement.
{"property": "core-level binding energies and their shifts (XPS)", "surface": "bare α-Al₂O₃(0001)", "species": "What this step leaves on the surface.", "step": "Further dissociation, on bare α-Al₂O₃(0001): first Si₂Cl₆ dissociates at its bond to SiCl₃; and in this step the fragment gives Cl to the face", "equation": "SiCl₃* → SiCl₂* + Cl*", "notation": "A star marks what is bound to the surface. SiCl₃ is trichlorosilyl.", "molecules": ["Si₂Cl₆, hexachlorodisilane (HCDS)"], "structure_from": "r²SCAN+rVV10 in our DFT code relaxed it, after a search with a learned potential. In that functional the step's energy is +0.09 eV, where a negative one is downhill. That doesn't show that the step occurs, and the product may have lower forms.", "series": ["Core levels after a step on several surfaces: first Si₂Cl₆ dissociates at its bond to SiCl₃; and in this step the fragment gives Cl to the face, changing the surface"], "slab": "The slab was cut from the bulk crystal, with 4 Al–O₃–Al layers, of which the lowest is held. Its back is bare and relaxed. Here its cell has 56 Al, 84 O, 2 Si and 6 Cl in all, on 1.37 nm², which makes 0.73 of the added species per nm².", "definition": "A binding energy is the energy that takes one electron out of that atom's core shell, with the other electrons relaxed and the nuclei held, as in the main line of an X-ray photoelectron spectrum (XPS). It counts from the clean face's vacuum level, with the substrate's own lines held where they are on the clean face, as spectra are aligned in practice. A measured spectrum counts from the sample's Fermi level, and so lies several eV lower, so it's the distances between the lines here, the substrate's included, that compare with one. A shift is this line less the other, so that a positive one is a higher binding energy. Its initial-state part is the change in the depth of the shell's Kohn–Sham level without a hole, and its final-state part is the rest, which is negative where the hole is better screened. Satellites, multiplets and vibrations are left out.", "method": "Plane-wave PAW DFT in VASP 6.6.1, in r²SCAN, HSE06 and PBEsol, all on that one structure, with a cutoff of 450 eV, real-space projectors, Gaussian smearing of 0.05 eV, the Γ point, and the Coulomb kernel cut off across the vacuum. The PAW files are Al_GW, O, Si_GW and Cl_GW. Each energy is the difference of two self-consistent total energies, with and without the hole (ΔSCF). The hole is spherical and has no spin, and the rest of the core is frozen. The runs have no spin. The electron leaves the slab. Our own classical correction turns the thin slab, with a hole in every cell, into a thick solid with one hole. It treats the hole as a charge in a layered dielectric (after Komsa and Pasquarello, Phys. Rev. Lett. 110, 095505, 2013), whose permittivity is the slab's own answer to a field in r²SCAN. With a hole the bands' fillings are held, with few or no empty bands, so VASP's warnings of too few bands and of their order are expected. The energy is minimised until a step gains under 3 meV, or for at most 16 steps (twice, if those still gain over 30), in PBEsol from the ground state's orbitals, and then in each other functional from the last one's. That aims at the state which grows out of the ground state, though where the hole pulls an empty level down, electrons can drift into it. Charges are Bader's, from critic2, and count the hole's own. They're only a rough guide to a shift, since a hole makes its atom's basin swell, and the border between two atoms of one element moves easily. So a species' gain of Bader electrons overstates what the hole draws from the slab, most of all where its atom is bonded to the surface. A bond here is a distance within about 0.4 Å of the sum of two covalent radii.", "scale": "The calculation gives only differences, so each functional is made to match one measured line of each element, which no shift depends on: Si 2p3/2 at 107.1 eV in SiH4 gas (our estimate from the 107.3 eV that Ozaki et al., 2016 give for Si 2p, which we take for the doublet's centre); Cl 2p3/2 at 207.39 eV in HCl gas (as given by Beach, 1985); O 1s at 539.9 eV in H2O gas (as given by Ozaki et al., 2016); Al 2p3/2 at 72.7 eV from the Fermi level in aluminium (as given by Preobrajenski et al., 2021), with HSE06 made to match r²SCAN on AlCl3 gas instead. ", "known_errors": "Our lab check was on OH, water and small molecules on oxides, half of them on TiO₂. r²SCAN missed 14 measured shifts between two lines of one element in one sample by 0.30 eV on average, or 11% of their mean size (HSE06 by 0.31 eV and PBEsol by 0.29 eV), and by 1.1 at most, and had the right sign in 14 of the 14 of 0.2 eV or more. It missed 4 distances between lines of unlike elements by 0.34 eV on average, or 0.16% (HSE06 by 0.26 eV and PBEsol by 0.53 eV), and by 0.5 at most. That met our own marks. It had no case like this one, with such a species on this sort of substrate, so these values' errors may be larger. The scale of Al is set in a metallic crystal, and carries over to other materials less well. On such scales r²SCAN's binding energies of gases were off from measurements by -0.1 to +0.1 eV for Sn, -1.2 to -0.3 eV for Ti, -1.1 to -0.3 eV for Cr, +0.3 to +0.4 eV for Fe and +0.2 to +0.9 eV for Co (at most 0.3%), and no other element was tested. A distance between such a line and another element's has that error too, and shifts between like compounds should be surer. On the molecules by which we chose the PAW files, r²SCAN's shifts differed on average from those of all-electron PySCF, whose whole core relaxes, by 0.18 eV for Si (7%; 6 molecules; 0.11 eV in the final-state part alone), 0.09 eV for Cl (3%; 7 molecules; 0.03 eV in the final-state part alone), 0.03 eV for O (2%; 8 molecules; 0.05 eV in the final-state part alone) and 0.15 eV for Al (6%; 6 molecules; 0.09 eV in the final-state part alone). In tests on a few insulators and semiconductors, a line moved by 0.03 eV on average and 0.16 at most with the holes twice as far apart, at the same coverage (21 holes, in PBEsol); by 0.03 eV on average and 0.10 at most with a thicker slab (9 holes, in PBEsol); by 0.01 eV on average and 0.08 at most with a finer k-mesh (15 holes, in PBEsol); by 0.03 eV on average and 0.13 at most with a cutoff of 600 eV and exact projectors (9 holes, in r²SCAN). Between our thin slabs of one compound, the distance of the substrate's own lines from each other varies by up to about 0.4 eV (0.7 in SrTiO₃). No shift of a surface species from a free molecule was checked against measurements, and such a one also has the error of the face's vacuum level. The lines are for this coverage, and include the field of the species in the other cells. In three PBEsol tests outside metals, a quarter of the coverage moved a line by 0.14 to 0.37 eV, or 14 to 27% of the species' change to the vacuum level. A line also depends on its structure: bonds 0.02 Å shorter moved one molecule's Hf 4f by 0.22 eV.", "substrate": {"about": "Its own lines are of a hole on one atom near the clean slab's middle, which is only 3 Å under its outermost atoms, moved by their initial-state shifts to the mean of that element's atoms there.", "binding_energy_eV": {"Al 2p3/2": {"r²SCAN": 78.69, "HSE06": 78.57, "PBEsol": 78.47}, "O 1s": {"r²SCAN": 535.34, "HSE06": 535.24, "PBEsol": 535.46}}, "electronic_permittivity_in_the_slab's_middle_in_r²SCAN": 3.2, "change_of_the_vacuum_level_from_the_clean_face's_in_r²SCAN_eV": 0.87}, "lines": [{"line": "Si 2p3/2", "atom": "Si1", "which_is": "Si in Cl2Si, bonded to 2 Cl, and to 3 O of the surface", "atoms_like_it_with_itself": 1, "bond_lengths_ang": {"Cl": [2.17, 2.35], "surface O": [1.64, 1.66, 1.74]}, "height_over_the_clean_face's_outermost_heavy_atom_ang": 0.8, "doubt": "Its energy was slow to settle, probably as electrons drifted into a level that the hole pulls down. So every functional's value may include some or all of that transfer, and a measured line may be split, or lie higher. ", "binding_energy_eV": {"r²SCAN": 108.9, "HSE06": 109.06, "PBEsol": 108.61}, "shifts": [{"from": "free Si2Cl6's Si bonded to 3 Cl and Si", "eV": {"r²SCAN": -0.28, "HSE06": -0.24, "PBEsol": -0.44}, "initial-state_part_in_r²SCAN_eV": 0.53, "final-state_part_in_r²SCAN_eV": -0.81}], "in_r²SCAN": {"bader_charge_without_and_with_the_hole_e": [3.06, 2.75], "species'_gain_of_bader_electrons_with_the_hole": 0.53, "correction_for_the_hole's_images_already_included_eV": 2.37}}, {"line": "Cl 2p3/2", "atom": "Cl2", "which_is": "Cl in Cl2Si, bonded to Si, and to Al of the surface", "atoms_like_it_with_itself": 1, "bond_lengths_ang": {"Si": [2.35], "surface Al": [2.28]}, "height_over_the_clean_face's_outermost_heavy_atom_ang": 2.4, "binding_energy_eV": {"r²SCAN": 205.21, "HSE06": 205.2, "PBEsol": 205.18}, "shifts": [{"from": "free Si2Cl6's Cl bonded to Si", "eV": {"r²SCAN": -1.25, "HSE06": -1.27, "PBEsol": -1.24}, "initial-state_part_in_r²SCAN_eV": -0.25, "final-state_part_in_r²SCAN_eV": -1.0}], "in_r²SCAN": {"bader_charge_without_and_with_the_hole_e": [-0.75, 0.0], "species'_gain_of_bader_electrons_with_the_hole": 0.19, "correction_for_the_hole's_images_already_included_eV": 2.44}}, {"line": "Cl 2p3/2", "atom": "Cl3", "which_is": "Cl in Cl2Si, bonded to Si, and to Al of the surface", "atoms_like_it_with_itself": 1, "bond_lengths_ang": {"Si": [2.17], "surface Al": [2.39]}, "height_over_the_clean_face's_outermost_heavy_atom_ang": 2.4, "binding_energy_eV": {"r²SCAN": 205.96, "HSE06": 205.97, "PBEsol": 205.88}, "shifts": [{"from": "free Si2Cl6's Cl bonded to Si", "eV": {"r²SCAN": -0.5, "HSE06": -0.49, "PBEsol": -0.54}, "initial-state_part_in_r²SCAN_eV": 0.65, "final-state_part_in_r²SCAN_eV": -1.15}], "in_r²SCAN": {"bader_charge_without_and_with_the_hole_e": [-0.76, -0.05], "species'_gain_of_bader_electrons_with_the_hole": 0.19, "correction_for_the_hole's_images_already_included_eV": 2.44}}, {"line": "Si 2p3/2", "atom": "Si4", "which_is": "Si in Cl3Si, bonded to 3 Cl", "atoms_like_it_with_itself": 1, "bond_lengths_ang": {"Cl": [2.09, 2.33, 2.4]}, "height_over_the_clean_face's_outermost_heavy_atom_ang": 2.7, "binding_energy_eV": {"r²SCAN": 107.14, "HSE06": 107.36, "PBEsol": 107.15}, "shifts": [{"from": "free Si2Cl6's Si bonded to 3 Cl and Si", "eV": {"r²SCAN": -2.04, "HSE06": -1.94, "PBEsol": -1.9}, "initial-state_part_in_r²SCAN_eV": -1.51, "final-state_part_in_r²SCAN_eV": -0.53}], "in_r²SCAN": {"bader_charge_without_and_with_the_hole_e": [1.44, 1.27], "species'_gain_of_bader_electrons_with_the_hole": 0.17, "correction_for_the_hole's_images_already_included_eV": 2.58}}, {"line": "Cl 2p3/2", "atom": "Cl5", "which_is": "Cl, bonded to Al of the surface", "atoms_like_it_with_itself": 1, "bond_lengths_ang": {"surface Al": [2.13]}, "height_over_the_clean_face's_outermost_heavy_atom_ang": 2.7, "binding_energy_eV": {"r²SCAN": 203.66, "HSE06": 203.62, "PBEsol": 203.7}, "shifts": [{"from": "free Si2Cl6's Cl bonded to Si", "eV": {"r²SCAN": -2.8, "HSE06": -2.85, "PBEsol": -2.72}, "initial-state_part_in_r²SCAN_eV": -2.15, "final-state_part_in_r²SCAN_eV": -0.65}], "in_r²SCAN": {"bader_charge_without_and_with_the_hole_e": [-0.81, 0.03], "species'_gain_of_bader_electrons_with_the_hole": 0.16, "correction_for_the_hole's_images_already_included_eV": 2.5}}, {"line": "Cl 2p3/2", "atom": "Cl6", "which_is": "Cl in Cl3Si, bonded to Si", "atoms_like_it_with_itself": 1, "bond_lengths_ang": {"Si": [2.09]}, "height_over_the_clean_face's_outermost_heavy_atom_ang": 4.8, "binding_energy_eV": {"r²SCAN": 204.09, "HSE06": 204.06, "PBEsol": 204.12}, "shifts": [{"from": "free Si2Cl6's Cl bonded to Si", "eV": {"r²SCAN": -2.36, "HSE06": -2.4, "PBEsol": -2.3}, "initial-state_part_in_r²SCAN_eV": -1.38, "final-state_part_in_r²SCAN_eV": -0.98}], "in_r²SCAN": {"bader_charge_without_and_with_the_hole_e": [-0.74, 0.01], "species'_gain_of_bader_electrons_with_the_hole": 0.15, "correction_for_the_hole's_images_already_included_eV": 2.71}}, {"line": "Cl 2p3/2", "atom": "Cl7", "which_is": "Cl in Cl3Si, bonded to Si, and to Al of the surface", "atoms_like_it_with_itself": 2, "bond_lengths_ang": {"Si": [2.4], "surface Al": [2.28]}, "height_over_the_clean_face's_outermost_heavy_atom_ang": 2.6, "binding_energy_eV": {"r²SCAN": 204.37, "HSE06": 204.31, "PBEsol": 204.37}, "shifts": [{"from": "free Si2Cl6's Cl bonded to Si", "eV": {"r²SCAN": -2.09, "HSE06": -2.15, "PBEsol": -2.05}, "initial-state_part_in_r²SCAN_eV": -0.89, "final-state_part_in_r²SCAN_eV": -1.2}], "in_r²SCAN": {"bader_charge_without_and_with_the_hole_e": [-0.75, -0.02], "species'_gain_of_bader_electrons_with_the_hole": 0.14, "range_of_the_like_atoms'_initial-state_shifts_from_this_one_eV": [0.0, 0.16], "correction_for_the_hole's_images_already_included_eV": 2.53}}, {"line": "O 1s", "atom": "O8", "which_is": "surface O bonded to 2 Al, and to Si of the species", "atoms_like_it_with_itself": 2, "bond_lengths_ang": {"Al": [1.89, 2.04], "species Si": [1.64]}, "height_over_the_clean_face's_outermost_heavy_atom_ang": 0.2, "binding_energy_eV": {"r²SCAN": 537.23, "HSE06": 537.17, "PBEsol": 537.24}, "shifts": [{"from": "the substrate's own line", "eV": {"r²SCAN": 1.89, "HSE06": 1.94, "PBEsol": 1.77}, "initial-state_part_in_r²SCAN_eV": 1.87, "final-state_part_in_r²SCAN_eV": 0.02}], "in_r²SCAN": {"bader_charge_without_and_with_the_hole_e": [-1.65, -0.96], "range_of_the_like_atoms'_initial-state_shifts_from_this_one_eV": [0.0, 0.21], "correction_for_the_hole's_images_already_included_eV": 2.32}}, {"line": "Al 2p3/2", "atom": "Al9", "which_is": "surface Al bonded to 3 O, and to Cl of the species", "atoms_like_it_with_itself": 3, "bond_lengths_ang": {"O": [1.72, 1.73, 1.75], "species Cl": [2.28]}, "height_over_the_clean_face's_outermost_heavy_atom_ang": 0.4, "binding_energy_eV": {"r²SCAN": 78.45, "HSE06": 78.37, "PBEsol": 78.32}, "shifts": [{"from": "the substrate's own line", "eV": {"r²SCAN": -0.25, "HSE06": -0.2, "PBEsol": -0.16}, "initial-state_part_in_r²SCAN_eV": -0.46, "final-state_part_in_r²SCAN_eV": 0.21}], "in_r²SCAN": {"bader_charge_without_and_with_the_hole_e": [2.47, 2.89], "range_of_the_like_atoms'_initial-state_shifts_from_this_one_eV": [-0.02, 0.32], "correction_for_the_hole's_images_already_included_eV": 2.33}}, {"line": "Al 2p3/2", "atom": "Al10", "which_is": "surface Al bonded to 3 O, and to Cl of the species", "atoms_like_it_with_itself": 2, "bond_lengths_ang": {"O": [1.69, 1.7, 1.84], "species Cl": [2.28]}, "height_over_the_clean_face's_outermost_heavy_atom_ang": 0.4, "binding_energy_eV": {"r²SCAN": 79.55, "HSE06": 79.5, "PBEsol": 79.36}, "shifts": [{"from": "the substrate's own line", "eV": {"r²SCAN": 0.86, "HSE06": 0.92, "PBEsol": 0.89}, "initial-state_part_in_r²SCAN_eV": 0.61, "final-state_part_in_r²SCAN_eV": 0.25}], "in_r²SCAN": {"bader_charge_without_and_with_the_hole_e": [2.46, 2.86], "range_of_the_like_atoms'_initial-state_shifts_from_this_one_eV": [0.0, 0.35], "correction_for_the_hole's_images_already_included_eV": 2.31}}, {"line": "O 1s", "atom": "O11", "which_is": "surface O bonded to 3 Al, and to Si of the species", "atoms_like_it_with_itself": 1, "bond_lengths_ang": {"Al": [1.87, 1.96, 2.07], "species Si": [1.74]}, "height_over_the_clean_face's_outermost_heavy_atom_ang": -0.2, "binding_energy_eV": {"r²SCAN": 537.57, "HSE06": 537.51, "PBEsol": 537.58}, "shifts": [{"from": "the substrate's own line", "eV": {"r²SCAN": 2.23, "HSE06": 2.28, "PBEsol": 2.12}, "initial-state_part_in_r²SCAN_eV": 2.14, "final-state_part_in_r²SCAN_eV": 0.09}], "in_r²SCAN": {"bader_charge_without_and_with_the_hole_e": [-1.68, -0.99], "correction_for_the_hole's_images_already_included_eV": 2.29}}, {"line": "Al 2p3/2", "atom": "Al12", "which_is": "surface Al bonded to 4 O", "atoms_like_it_with_itself": 1, "bond_lengths_ang": {"O": [1.72, 1.74, 1.75, 2.07]}, "height_over_the_clean_face's_outermost_heavy_atom_ang": -1.9, "binding_energy_eV": {"r²SCAN": 79.83, "HSE06": 79.76, "PBEsol": 79.57}, "shifts": [{"from": "the substrate's own line", "eV": {"r²SCAN": 1.14, "HSE06": 1.19, "PBEsol": 1.09}, "initial-state_part_in_r²SCAN_eV": 1.04, "final-state_part_in_r²SCAN_eV": 0.1}], "in_r²SCAN": {"bader_charge_without_and_with_the_hole_e": [2.48, 2.91], "correction_for_the_hole's_images_already_included_eV": 2.21}}], "agreement_of_the_functionals": {"shifts_whose_sign_they_agree_on": 12, "shifts_whose_sign_they_disagree_on": 0, "their_mean_span": "0.11 eV, or 7% of the shifts' mean size"}, "clean_face's_top_atoms'_binding_energies_in_r²SCAN_eV": ["Al bonded to 3 O, 0.0 Å deep: 79.04", "O bonded to 3 Al, 0.1 Å deep: 535.48", "Al bonded to 6 O, 1.0 Å deep: 78.19", "Al bonded to 6 O, 1.3 Å deep: 78.65"], "structure": {"about": "In Å, with z along the outward normal. The atoms with lines are numbered, and the rest of the species and the slab's nearest atoms follow.", "cell_ang": [[12.576, 0.0, 0.0], [-6.288, 10.891, 0.0], [0.0, 0.0, 22.0]], "atoms": ["Si1 0.00 0.00 0.00", "Cl2 1.59 0.74 1.56", "Cl3 -0.67 -1.41 1.51", "Si4 0.61 -4.64 1.88", "Cl5 -2.07 1.94 1.88", "Cl6 0.61 -4.59 3.98", "Cl7 3.00 -4.40 1.78", "O8 -0.38 1.47 -0.63", "Al9 3.46 -4.16 -0.44", "Al10 2.71 0.62 -0.43", "O11 -1.07 -0.86 -1.06", "Al12 -0.13 -0.07 -2.73", "Cl 0.34 -6.95 1.76", "O 1.31 -0.48 -0.89", "O 4.18 -0.04 -0.94", "O 2.32 2.15 -1.04", "O 0.34 -1.66 -3.21", "O 2.21 -5.17 -1.05", "O 5.02 -4.71 -0.96", "O -1.71 0.47 -3.20", "O 1.07 1.14 -3.12", "O 3.23 -2.51 -0.96", "Al -0.97 -2.65 -0.51", "Al -2.09 2.19 -0.24", "Al -2.80 -0.46 -1.89", "Al 0.80 2.61 -1.83", "Al -0.06 -7.24 -0.48", "O -2.46 -1.93 -3.09", "O 0.40 4.11 -0.94", "O 0.57 -3.13 -1.04", "O -3.11 1.05 -1.04", "O -3.83 -1.59 -0.95", "O -0.59 3.02 -3.06", "O -2.18 3.72 -0.98", "Al 1.77 -2.13 -1.89", "Al 5.32 1.07 -1.82", "O -2.26 -3.63 -0.97"]}, "run_times": ["the ground state of a slab in VASP, in PBEsol and then r²SCAN and then HSE06, with its answer to a field (148 atoms): 2,267 s on 16 vCPUs (AMD EPYC).", "a core hole of a slab in VASP, in PBEsol and then r²SCAN and then HSE06, 12 runs (148 atoms): 870 to 1,867 s each on 16 vCPUs (AMD EPYC, Intel Xeon)."]}